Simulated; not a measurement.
{"material": "amorphous Al₀.₉Y₀.₁O₁.₅ on monolayer MoS₂", "family": "amorphous insulators on monolayer channels", "design": {"channel": "MoS2", "host": "Al", "guest": "Y", "share": 0.1, "nitrogen": 0}, "what": "one cell of amorphous Al₀.₉Y₀.₁O₁.₅", "formula": "Al43Y5O72", "method": "Quenched from the melt with the learned potential PET-MAD, which also gave the vibrations, and relaxed with its cell in r²SCAN (our DFT code). The gap with vibrations is from one snapshot, so its difference from the gap at rest is noisy. A gap is at Γ. It passes over one filled level for every 20 anions, and up to as many empty ones that are spread over fewer than ten atoms. Our DFT code is version 0.2.0, and VASP is version 6.6.1, in our patched build r10. PET-MAD gives forces in two ways, as the gradient of its energy and by a quicker direct prediction, which needn't agree with it. This cell was quenched with the gradient, and the glasses in the method's own check against measurements with the direct forces. The optical permittivity is from r²SCAN in VASP.", "check_against_measurements": {"summary": "This method failed its check, against 20 barriers for holes by photoemission on MoS₂ and WS₂ of one or more layers. A change of insulator was 1.31 eV off (root mean square), where 0.5 was allowed and predicting no change gives 1.28. The values were 1.0 eV off, and the worst, one each of TiO₂ and ZnO, 2.5 eV. Three changes of channel on silica were 0.95 eV off, against 0.57. Six conduction edges by internal photoemission were from 0.4 eV too low to 1.4 eV too high. These figures are from before hydrogen was tethered to the anions in the melt. The channel's gap, which the barrier for electrons subtracts, is unchecked, as are the density, the permittivity and the bonds.", "properties": {}}, "caveats": ["By our own rule, a cell is partly crystallised if its cations' strongest Bragg peak is over half a perfect crystal's. Glassy ones have 0.15 to 0.4 of it, and some lie between.", "The hybrid's gaps of these glasses can miss those of real films by about 2 eV either way. Silica's is 9.9 eV against a measured 8.9 (Afanas'ev and Stesmans, 2000)."], "quench_ps": 14.1, "partly_crystallised": false, "density_g_cm3": 3.221, "optical_permittivity_zz": 2.792, "gap_ev": {"r2scan": 4.228, "hse06": 5.281, "dielectric_dependent_pbe0": 7.08, "dielectric_dependent_pbe0_with_vibrations": 6.919}, "cations": {"Al": {"anions_around": 4.442, "median_bond_angstrom": 1.792}, "Y": {"anions_around": 6.8, "median_bond_angstrom": 2.321}}, "largest_force_left_ev_angstrom": 0.047, "structure_from_learned_potential": {"lattice_angstrom": [[11.255, 0.0, 0.0], [0.0, 11.255, 0.0], [0.0, 0.0, 11.255]], "sites_fractional": [["O", 0.4614, 0.6972, 0.825], ["Al", 0.5015, 0.642, 0.2727], ["O", 0.6161, 0.8573, 0.0059], ["O", 0.4076, 0.1778, 0.1485], ["Al", 0.7443, 0.1704, 0.0527], ["O", 0.3634, 0.2569, 0.9332], ["Al", 0.5249, 0.3853, 0.5889], ["Y", 0.4138, 0.4272, 0.0682], ["O", 0.8851, 0.1923, 0.1556], ["Al", 0.8186, 0.0249, 0.8097], ["O", 0.8867, 0.7925, 0.3911], ["O", 0.5873, 0.7535, 0.6084], ["O", 0.7965, 0.3981, 0.3198], ["Y", 0.1688, 0.237, 0.9849], ["O", 0.4443, 0.9226, 0.4921], ["O", 0.1725, 0.9576, 0.6752], ["O", 0.985, 0.2996, 0.7438], ["O", 0.3322, 0.5952, 0.0097], ["Al", 0.8427, 0.4679, 0.4596], ["Al", 0.8563, 0.3414, 0.1858], ["O", 0.9303, 0.5541, 0.782], ["O", 0.1345, 0.4968, 0.6842], ["O", 0.7958, 0.0407, 0.969], ["O", 0.5538, 0.3461, 0.2246], ["O", 0.6676, 0.1245, 0.1865], ["Al", 0.2697, 0.133, 0.2207], ["Al", 0.927, 0.5682, 0.0785], ["O", 0.6113, 0.442, 0.4657], ["Al", 0.3763, 0.2005, 0.4745], ["Al", 0.4493, 0.7699, 0.5329], ["O", 0.5461, 0.5244, 0.6596], ["Al", 0.0827, 0.7248, 0.108], ["O", 0.7868, 0.8815, 0.1622], ["Al", 0.6399, 0.44, 0.31], ["Al", 0.5336, 0.196, 0.2384], ["O", 0.8354, 0.8089, 0.6002], ["O", 0.3217, 0.858, 0.8906], ["Al", 0.2732, 0.93, 0.0245], ["O", 0.9605, 0.9943, 0.5369], ["Al", 0.2047, 0.667, 0.6458], ["O", 0.1519, 0.3068, 0.5599], ["O", 0.6386, 0.5794, 0.2501], ["O", 0.7492, 0.3711, 0.8172], ["Al", 0.4581, 0.138, 0.9717], ["O", 0.3085, 0.3531, 0.7218], ["Al", 0.5637, 0.586, 0.805], ["O", 0.7519, 0.3352, 0.0671], ["Al", 0.7135, 0.7891, 0.6926], ["O", 0.5018, 0.1435, 0.3874], ["Al", 0.1239, 0.0352, 0.8043], ["Al", 0.7088, 0.4348, 0.9563], ["O", 0.7081, 0.6614, 0.7885], ["O", 0.0681, 0.8523, 0.2221], ["O", 0.3865, 0.545, 0.229], ["O", 0.2631, 0.1921, 0.3664], ["Al", 0.3189, 0.7019, 0.8959], ["Al", 0.9831, 0.1248, 0.2585], ["O", 0.5033, 0.6673, 0.429], ["O", 0.2687, 0.7425, 0.3114], ["O", 0.1879, 0.1806, 0.785], ["O", 0.1418, 0.4149, 0.3364], ["O", 0.5733, 0.9395, 0.2618], ["Al", 0.5187, 0.8842, 0.1256], ["Al", 0.1336, 0.2792, 0.4094], ["O", 0.802, 0.5553, 0.9899], ["O", 0.1693, 0.0284, 0.9572], ["O", 0.9327, 0.693, 0.1662], ["Al", 0.9058, 0.6902, 0.5118], ["Y", 0.9327, 0.1829, 0.6034], ["O", 0.9972, 0.2072, 0.3925], ["Al", 0.2054, 0.8814, 0.2977], ["Al", 0.1407, 0.3358, 0.742], ["Al", 0.0821, 0.9008, 0.5597], ["O", 0.4356, 0.9861, 0.0325], ["O", 0.2222, 0.7842, 0.0705], ["O", 0.7673, 0.1478, 0.725], ["O", 0.9702, 0.0387, 0.7781], ["O", 0.2782, 0.9781, 0.1985], ["O", 0.7057, 0.9862, 0.4301], ["O", 0.5399, 0.2713, 0.6933], ["Al", 0.8439, 0.6547, 0.8714], ["Al", 0.3017, 0.9579, 0.5736], ["O", 0.1233, 0.4017, 0.8923], ["Al", 0.9143, 0.8321, 0.2437], ["Al", 0.7319, 0.9948, 0.2603], ["O", 0.701, 0.9202, 0.7738], ["O", 0.9695, 0.5603, 0.4445], ["O", 0.0352, 0.625, 0.9782], ["Al", 0.6569, 0.2378, 0.789], ["O", 0.4426, 0.0813, 0.8193], ["O", 0.3926, 0.3517, 0.5096], ["O", 0.1926, 0.9369, 0.4485], ["O", 0.6149, 0.1923, 0.9445], ["O", 0.3482, 0.1124, 0.5997], ["O", 0.2764, 0.5725, 0.536], ["O", 0.8624, 0.799, 0.921], ["O", 0.1957, 0.6681, 0.8035], ["Al", 0.7685, 0.8843, 0.0069], ["Al", 0.5494, 0.9929, 0.4071], ["Al", 0.8784, 0.4113, 0.7294], ["Al", 0.3085, 0.6685, 0.1565], ["O", 0.2367, 0.3592, 0.1147], ["O", 0.1188, 0.1556, 0.1806], ["O", 0.8914, 0.0023, 0.303], ["O", 0.8459, 0.3702, 0.5793], ["O", 0.769, 0.5996, 0.5182], ["O", 0.0731, 0.7388, 0.5625], ["O", 0.1513, 0.5978, 0.1839], ["Al", 0.8416, 0.9188, 0.4747], ["Al", 0.1326, 0.4425, 0.1849], ["O", 0.3165, 0.79, 0.6118], ["O", 0.976, 0.4332, 0.1432], ["Al", 0.359, 0.204, 0.7551], ["Al", 0.6125, 0.5994, 0.5297], ["Al", 0.0911, 0.5482, 0.8394], ["Al", 0.2641, 0.4239, 0.5893], ["Y", 0.1544, 0.6047, 0.39], ["Y", 0.5042, 0.8968, 0.8473], ["O", 0.4525, 0.7529, 0.1692], ["O", 0.5657, 0.4849, 0.928]]}, "structure_after_r2scan": {"lattice_angstrom": [[11.233, -0.04, 0.111], [-0.04, 11.373, -0.04], [0.111, -0.04, 11.125]], "sites_fractional": [["O", 0.4616, 0.6983, 0.8313], ["Al", 0.5044, 0.6417, 0.2726], ["O", 0.6154, 0.8595, 0.0026], ["O", 0.4119, 0.172, 0.1467], ["Al", 0.7468, 0.1719, 0.0491], ["O", 0.3641, 0.2532, 0.9338], ["Al", 0.5165, 0.3893, 0.5934], ["Y", 0.4129, 0.4265, 0.0692], ["O", 0.8914, 0.1944, 0.1497], ["Al", 0.8163, 0.0295, 0.8046], ["O", 0.8838, 0.7954, 0.387], ["O", 0.59, 0.7556, 0.6115], ["O", 0.7947, 0.3975, 0.321], ["Y", 0.1682, 0.2344, 0.9899], ["O", 0.4486, 0.9276, 0.4929], ["O", 0.1725, 0.958, 0.6758], ["O", 0.9778, 0.2913, 0.7517], ["O", 0.3328, 0.5918, 0.0101], ["Al", 0.845, 0.4698, 0.4589], ["Al", 0.8576, 0.3402, 0.1855], ["O", 0.9292, 0.5507, 0.7838], ["O", 0.1236, 0.4759, 0.6892], ["O", 0.7955, 0.0414, 0.9664], ["O", 0.5524, 0.3465, 0.2235], ["O", 0.6726, 0.1279, 0.1873], ["Al", 0.2735, 0.1274, 0.2212], ["Al", 0.9265, 0.5673, 0.0793], ["O", 0.6055, 0.4437, 0.4678], ["Al", 0.3749, 0.205, 0.4756], ["Al", 0.4573, 0.7778, 0.5332], ["O", 0.5419, 0.527, 0.6641], ["Al", 0.0852, 0.7205, 0.108], ["O", 0.7875, 0.8815, 0.1576], ["Al", 0.6381, 0.4392, 0.3109], ["Al", 0.5365, 0.1975, 0.2367], ["O", 0.8372, 0.8098, 0.599], ["O", 0.3162, 0.8571, 0.8826], ["Al", 0.2707, 0.9275, 0.0207], ["O", 0.9612, 0.9964, 0.5326], ["Al", 0.2119, 0.6869, 0.6445], ["O", 0.1479, 0.2964, 0.5612], ["O", 0.6398, 0.5764, 0.2499], ["O", 0.7466, 0.3712, 0.8154], ["Al", 0.4587, 0.1358, 0.9724], ["O", 0.3046, 0.3499, 0.7255], ["Al", 0.5629, 0.5879, 0.8107], ["O", 0.7548, 0.3345, 0.066], ["Al", 0.7163, 0.7892, 0.6959], ["O", 0.5031, 0.1481, 0.3881], ["Al", 0.1204, 0.0342, 0.8065], ["Al", 0.7087, 0.4342, 0.9577], ["O", 0.708, 0.6611, 0.7895], ["O", 0.0705, 0.8494, 0.2196], ["O", 0.387, 0.5468, 0.2324], ["O", 0.2649, 0.1925, 0.3655], ["Al", 0.3154, 0.7017, 0.8992], ["Al", 0.9843, 0.1251, 0.2542], ["O", 0.5044, 0.6698, 0.4308], ["O", 0.268, 0.743, 0.3119], ["O", 0.1859, 0.1773, 0.7895], ["O", 0.1412, 0.4153, 0.3398], ["O", 0.5728, 0.9448, 0.2589], ["Al", 0.5171, 0.8845, 0.1245], ["Al", 0.1345, 0.2781, 0.4072], ["O", 0.8013, 0.5547, 0.9918], ["O", 0.1655, 0.0247, 0.9595], ["O", 0.9331, 0.6931, 0.1652], ["Al", 0.9, 0.6929, 0.5057], ["Y", 0.9371, 0.1857, 0.5985], ["O", 0.9965, 0.2085, 0.3886], ["Al", 0.2051, 0.8799, 0.2977], ["Al", 0.1347, 0.3263, 0.749], ["Al", 0.0813, 0.905, 0.5597], ["O", 0.4332, 0.9818, 0.0288], ["O", 0.2265, 0.7788, 0.0657], ["O", 0.7642, 0.1486, 0.7192], ["O", 0.9686, 0.0384, 0.7747], ["O", 0.2795, 0.9745, 0.1976], ["O", 0.7073, 0.9887, 0.4278], ["O", 0.5354, 0.2742, 0.6952], ["Al", 0.8431, 0.6526, 0.8716], ["Al", 0.3034, 0.963, 0.5733], ["O", 0.118, 0.3963, 0.9009], ["Al", 0.9147, 0.8337, 0.2378], ["Al", 0.7338, 0.9958, 0.2557], ["O", 0.7023, 0.9214, 0.7738], ["O", 0.9689, 0.5664, 0.4408], ["O", 0.0382, 0.6215, 0.9783], ["Al", 0.6551, 0.239, 0.7868], ["O", 0.4443, 0.0807, 0.8176], ["O", 0.3863, 0.3553, 0.5111], ["O", 0.1956, 0.9398, 0.448], ["O", 0.6155, 0.1927, 0.9446], ["O", 0.3481, 0.1151, 0.5998], ["O", 0.2703, 0.5735, 0.5473], ["O", 0.8632, 0.7962, 0.9176], ["O", 0.1987, 0.6588, 0.7994], ["Al", 0.7681, 0.8848, 0.0007], ["Al", 0.552, 0.0003, 0.4062], ["Al", 0.8812, 0.4089, 0.7303], ["Al", 0.3108, 0.6668, 0.158], ["O", 0.2371, 0.3579, 0.1189], ["O", 0.1239, 0.1509, 0.181], ["O", 0.8937, 0.0026, 0.2964], ["O", 0.8535, 0.3723, 0.5775], ["O", 0.7667, 0.5992, 0.5165], ["O", 0.0787, 0.7449, 0.5621], ["O", 0.1531, 0.5971, 0.1856], ["Al", 0.8419, 0.9211, 0.4722], ["Al", 0.132, 0.4438, 0.1863], ["O", 0.3235, 0.7983, 0.6137], ["O", 0.9758, 0.4356, 0.1462], ["Al", 0.3613, 0.2054, 0.7585], ["Al", 0.6099, 0.5993, 0.5322], ["Al", 0.091, 0.5405, 0.8383], ["Al", 0.254, 0.4238, 0.5972], ["Y", 0.1576, 0.6041, 0.3939], ["Y", 0.5017, 0.8968, 0.8439], ["O", 0.456, 0.7514, 0.1698], ["O", 0.5662, 0.4856, 0.9319]]}, "run_times": ["r²SCAN and HSE06 on the channel in our DFT code, 2 runs (3 to 12 atoms): 8 to 30 s each on 16 vCPUs (AMD EPYC, Intel Xeon).", "melt and quench of the film with PET-MAD, 16 runs (142 atoms): 984 to 2,576 s each on 4 vCPUs (AMD EPYC, Intel Xeon).", "relaxation of the sheet on the film with PET-MAD and D3, 16 runs (178 atoms): 460 to 798 s each on 4 vCPUs (AMD EPYC, Intel Xeon).", "r²SCAN+rVV10 relaxation of the stack in our DFT code, 16 runs (178 atoms): 43 to 178 s each on 16 vCPUs (AMD EPYC, Intel Xeon).", "melt, quench and vibrations of the glass with PET-MAD, on its energy's gradient, 6 runs (120 atoms): 4,502 to 6,477 s each on 4 vCPUs (AMD EPYC).", "r²SCAN relaxation of the glass in our DFT code, 6 runs (120 atoms): 83 to 500 s each on 16 vCPUs (AMD EPYC, Intel Xeon).", "levels of the glass in our DFT code, once with HSE06 and twice with dielectric-dependent PBE0, 6 runs (120 atoms): 126 to 377 s each on 16 vCPUs (AMD EPYC, Intel Xeon)."]}